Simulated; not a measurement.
{"formula": "Sr2Ni5Cu5", "space_group": "Pmmm", "property": "magnetic ground state among collinear orders", "method": {"name": "r²SCAN", "program": "dft", "known_error": "On metals of V to Ni other than oxides and halides in our tests, it told rightly whether a magnet has a net moment or is an antiferromagnet in 82 of 96, made strong magnets' net moments 14% too large on average, and gave moments to 13 of 22 that have no magnetic order. Its competing phases and elements may have used any of our builds. Put on one zero, their energies agreed within 0.13 meV per atom in nine of ten, but about one magnetic run in fifty ended in another state."}, "notes": ["The moments are spins alone, and a site's is that within a sphere whose radius is about 0.4 of its atom's shortest bond.", "A label such as Ni1 counts that element's sites, in the structure's order.", "Plain r²SCAN's moments in the antiferromagnetic metals that we tested were about right where the measured ones are large, but 1 to 2 μB too high where those are about 2 μB or less. Plain r²SCAN also gives moments, small or large, to many metals that have no magnetic order."], "caution": "Some of these results are doubtful; see the notes after them.", "values": {"magnetic_order": "antiferromagnetic", "kind_of_order_is_decided_in_this_method": false, "net_moment_μB_per_formula_unit": 0.0, "site_moments_μB": {"Ni1": [0.24, -0.24], "Ni2": [0.13, -0.13]}, "list_of_orders": [{"order": "the ground state's order (spins opposed in all of the Ni1–Ni1 pairs at 3.94 Å and all of the Ni2–Ni2 pairs at 4.49 Å)", "energy_meV_per_magnetic_atom": -0.4}, {"order": "spins opposed in none of the Ni1–Ni1 pairs at 3.94 Å and all of the Ni2–Ni2 pairs at 4.49 Å", "energy_meV_per_magnetic_atom": -0.3}, {"order": "spins opposed in all of the Ni1–Ni1 pairs at 3.94 Å and none of the Ni2–Ni2 pairs at 4.49 Å", "energy_meV_per_magnetic_atom": -0.1}, {"order": "parallel spins", "energy_meV_per_magnetic_atom": 0}]}, "structure": {"cell": {"a": 3.939, "b": 5.053, "c": 8.856}, "sites": [["Sr", "1a", 0, 0, 0], ["Sr", "1g", 0, 0.5, 0.5], ["Ni", "1d", 0.5, 0, 0.5], ["Ni", "4v", 0.5, 0.2507, 0.2534], ["Cu", "1f", 0.5, 0.5, 0], ["Cu", "2q", 0, 0, 0.3325], ["Cu", "2r", 0, 0.5, 0.1737]], "relaxed_in": "r²SCAN", "starting_structure": "a calculated one from the Alexandria database"}, "ground_state": {"method": "r²SCAN", "program": "dft", "energy_above_hull_meV_per_atom": 13}, "notes_on_the_results": {"notes": ["By their coarse meshes of k-points, the list's energies can be several meV off.", "The magnetic order is undecided, since the lowest states are too close to rank with confidence. One of them has a net moment of 0.7 μB per formula unit, and the values are for another. Spins are parallel out to 2.53 Å, and opposed in all of the Ni1–Ni1 pairs at 3.94 Å and in all of the Ni2–Ni2 pairs at 3.94 Å. DFT often gives a metal weak moments that the real one lacks, so this one's may not be real.", "This is the lowest state found from 22 collinear starts. The list's distances and energies, per Ni, are from rougher runs with fewer k-points, on the structure relaxed from parallel spins. With the full k-points, and relaxed only where that promised a gain, this state lies 0.7 meV per Ni below parallel spins. Relaxing this order promised next to no gain, so its structure is the one to which the parallel start relaxed. The list leaves out the state without moments, which lies at +0.6."]}}